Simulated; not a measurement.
{"formula": "Li5CrBr4Cl4", "space_group": "Cmmm", "property": "refractive index and optical absorption", "method": {"name": "r²SCAN+U by independent particles, moved to HSE06's gap, without excitons, local fields, phonons or spin–orbit coupling", "program": "dft", "known_error": "We have no test on magnets, and in our tests on 54 other crystals with direct gaps over 1.2 eV, it missed the refractive index measured below the gap by 3% on average."}, "notes": ["In a magnet one shift for all transitions is crude, and those within an ion's own shell, which colour many such crystals, are missing.", "The onsets share the error of HSE06's gap. In our tests on 44 magnetic insulators of 3d metals, HSE06 missed the measured gap, mostly an edge of absorption, by 0.7 eV on average, and was usually too wide.", "The remaining notes are on the crystal's structure and ground state.", "In our tests on five chlorides and bromides, the gap in r²SCAN with a U was up to 1.5 eV too narrow.", "r²SCAN+U can choose the wrong magnetic order, or give one to a crystal that really has none."], "caution": "Some of these results are doubtful; see the notes after them.", "values": {"refractive_index_at_long_wavelengths": 1.86, "electronic_permittivity": 3.44, "refractive_index_at_589_nm": 1.91, "refractive_index_at_589_nm_by_polarisation": {"along a": 1.94, "along b": 1.86, "along c": 1.93}, "birefringence_at_long_wavelengths": 0.056, "birefringence_at_589_nm": 0.079, "abbe_number": 19, "onset_of_direct_absorption_at_1_per_μm_eV": 3.54, "onset_above_band_gap_eV": 0.24, "onset_of_direct_absorption_at_10_per_μm_eV": 3.68, "direct_absorption_at_589_nm_per_μm": 0, "efficiency_of_an_ideal_solar_cell_0.5_μm_thick_by_direct_absorption_percent": 1.3}, "structure": {"cell": {"a": 7.316, "b": 10.748, "c": 7.415}, "sites": [["Li", "2a", 0, 0, 0], ["Li", "8m", 0.25, 0.25, 0.2288], ["Cr", "2d", 0, 0, 0.5], ["Br", "8o", 0.2466, 0, 0.263], ["Cl", "4i", 0, 0.241, 0], ["Cl", "4j", 0, 0.2214, 0.5]], "relaxed_in": "r²SCAN+U (U = 1 eV on Cr)", "starting_structure": "a calculated one, made by putting other elements into a structure from the Materials Project or the Crystallography Open Database and relaxing it with the learned potential PET-OMat"}, "ground_state": {"method": "r²SCAN+U", "program": "dft", "energy_above_hull_meV_per_atom": 12, "magnetic_order": "antiferromagnetic"}, "notes_on_the_results": {"notes": ["Every transition is moved up by 0.90 eV, which makes the least direct gap 3.30 eV, as in HSE06. That is also its band gap.", "The transition across r²SCAN+U's least direct gap is forbidden or nearly so: its Kane energy 2|p|²/m is under 0.01 eV. The first transition at that point whose mean Kane energy is 1 eV or more lies 2.73 eV higher.", "Some polarisation reaches 1 per μm at 3.52 eV, and at 3.77 eV all of them do, a spread of 0.25 eV. By axis, it is first reached at 3.52 eV along a, 3.77 eV along b and 3.53 eV along c.", "Up to 10 eV, the mean ε₂, smoothed by 0.1 eV, has peaks of 1.9 at 3.8 eV, 1.6 at 4.7 eV, 2.2 at 5.3 eV and 2.3 at 6.3 eV.", "The order of its spins splits polarisations that the given structure makes alike, so the spread of the onsets is unsure, and the birefringence may owe something to that order."]}, "run_times": {"this_property": ["HSE06 single point with band energies (28 atoms, 18 k-points, bands at 4 k-points, spin-polarised): 31 s on 32 vCPUs (Intel Xeon).", "r²SCAN+U single point with independent-particle optics (28 atoms, 64 k-points, 32-point k-mesh for the optics, 206 bands, k·p interpolation between the k-points, spin-polarised): 1.9 min on 16 vCPUs (Intel Xeon).", "r²SCAN+U single point with independent-particle optics (28 atoms, 64 k-points, 1 k-point for the optics, 56 empty bands, spin-polarised): 55 s on 16 vCPUs (Intel Xeon).", "Together these used 61 vCPU-minutes."]}}